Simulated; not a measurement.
{"formula": "Cs2PtC2", "space_group": "P-3m1", "property": "point defect", "of": {"defect": "C vacancy"}, "method": {"name": "HSE06 supercell at one k-point, with the atoms held where r²SCAN left them after a search in PBEsol, and corrected for its size", "program": "VASP 6.6.1, with our DFT code for the band gap and the permittivities, and pydefect 0.10.1 for the correction"}, "notes": ["Charges from +2 to −2 were calculated, in a supercell of 50 atoms whose images lie 11.4 Å apart. There, at one mean-value k-point, away from Γ, VASP relaxed eight defect structures with PBEsol, and then, with r²SCAN, the best at each charge that the defect held. A relaxation stops, often at its first step in the second functional, once it is predicted to gain under 4 meV more in the first or 8 meV in the second, and that gain is counted. One that runs out of steps may have up to 50 meV left. The size correction (after Kumagai and Oba) uses a static permittivity of 7 to 27 by axis.", "Each charge's spin was chosen at a k-point that splits degenerate levels, and in PBEsol unless another came close there, so a higher one may be the true one.", "The remaining notes are on the crystal's structure and ground state.", "In an intermetallic compound, boride, carbide or silicide of a transition metal, the gap in r²SCAN can be too wide as well as too narrow.", "With spin–orbit coupling a gap in r²SCAN is usually too narrow, so it needn't be nearer the real one than the gap without."], "caution": "Some of these results are doubtful; see the notes after them.", "structure": {"cell": {"a": 5.69, "c": 5.216}, "sites": [["Cs", "2d", "1/3", "2/3", 0.2757], ["Pt", "1a", 0, 0, 0], ["C", "2c", 0, 0, 0.3786]], "relaxed_in": "r²SCAN", "starting_structure": "a measured one from the Crystallography Open Database"}, "values": {"host_band_gap_eV": 1.93, "stable_charges": [2, 1, 0], "transition_levels": [{"charges": "+2/+1", "above_valence_band_eV": 0.0, "below_conduction_band_eV": 1.93}, {"charges": "+1/0", "above_valence_band_eV": 0.78, "below_conduction_band_eV": 1.15}]}, "ground_state": {"method": "r²SCAN", "program": "our DFT code", "energy_above_hull_meV_per_atom": 0, "magnetic_order": "none"}, "notes_on_the_results": {"notes": ["VASP then ran HSE06 on five of the defect's structures and on the perfect cell, with the atoms held. Those are the states that were stable in r²SCAN or might become so, and the hybrid hasn't tested any other charge. The valence-band top is the perfect cell's highest level, moved by r²SCAN's step from its k-point to the true top, and the gap of 1.9 eV is HSE06's by our DFT code. These values leave out spin–orbit coupling, which narrows the ground state's gap by 0.41 eV.", "As the Fermi level rises through the gap, the defect's charge goes from +2 to +1, then 0. (+2/+1) lies 0.00 eV above the valence-band top and 1.93 eV below the conduction-band bottom. (+1/0) lies 0.78 eV above the valence-band top and 1.15 eV below the conduction-band bottom. No negative state was found to be stable in the gap (though −1 misses by under 0.01 eV).", "Counting from the valence-band top, the study from r²SCAN's energies, in the same gap, has (+2/+1) at 0.18 eV; (+1/0) at 0.81 eV; (0/−1) at 1.85 eV.", "At a charge of 0, with two unpaired electrons and 40% of the atoms' spin on one C, its nearest C (at first 1.27 Å away) moves about 0.65 Å inwards. At a charge of +1, with one unpaired electron and 75% of the atoms' spin on one C and two Pt, its nearest C (at first 1.27 Å away) moves about 0.65 Å inwards. At a charge of +2, its nearest C (at first 1.27 Å away) moves about 0.6 Å inwards.", "That near the valence-band top, and at so high a charge, (+2/+1) may not lie in the gap at all, given the error of the correction for the cell's size."], "on_the_method": {"known_error": "This sort of defect wasn't checked systematically, but donors' levels deeper than 0.1 eV were 0.3 eV from measured ones on average, and anion vacancies' 0.5 eV."}}, "run_times": {"this_property": ["Our DFT code, r²SCAN single point, 2 runs (5 atoms): 7 s (80 k-points) and 7 s (336 k-points) on 4 vCPUs (AMD EPYC).", "Our DFT code, HSE06 single point with band energies (5 atoms, 5×5×5 k-mesh, bands at 8 k-points): 74 s on 16 vCPUs (Intel Xeon).", "Our DFT code, r²SCAN single point with band energies (5 atoms, 150 k-points, bands at 4 k-points): 7 s on 4 vCPUs (Intel Xeon).", "Our DFT code, r²SCAN DFPT Γ-point phonons, permittivity and Born charges with their ground state (5 atoms, 180 k-points, 9×9×9 k-mesh for the density and further k-points of its own for the field's response): 30 s on 16 vCPUs (AMD EPYC).", "Our DFT code, r²SCAN DFPT Γ-point phonons with their ground state (5 atoms, 750 k-points): 24 s on 16 vCPUs (AMD EPYC).", "pydefect, finite-size charge corrections, 14 runs: 2 to 3 s each on 4 vCPUs (AMD EPYC), summing to 31 s.", "Its runs, timed or not, include those on the perfect crystal, and the semilocal search for the defect's structures."]}}